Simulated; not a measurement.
{"formula": "Sr3LaMn2W2O12", "space_group": "P2_1", "property": "band gap", "method": {"name": "HSE06, without phonons or spin–orbit coupling", "program": "dft", "known_error": "In our tests on 44 magnetic insulators of 3d metals, HSE06 missed the measured gap, mostly an edge of absorption, by 0.7 eV on average, and was usually too wide."}, "notes": ["Whether the gap is direct is left open, since the calculated cell is nearly 2 copies of a smaller one, whose bands it folds together.", "Spin–orbit coupling, which is left out, may change this gap.", "An atomic sphere holds only a third to three quarters of a 4d or 5d ion's spin.", "The remaining notes are on the crystal's structure and ground state.", "The gap in r²SCAN+U may be too narrow, but a U on Mo or W can also open a gap in a crystal that is really a metal.", "The magnetic orders were compared without spin–orbit coupling, which is strong on W, and can change which is lowest.", "r²SCAN+U can choose the wrong magnetic order, or give one to a crystal that really has none."], "caution": "Some of these results are doubtful; see the notes after them.", "structure": {"cell": {"a": 5.693, "b": 5.766, "c": 15.946, "beta": 90.25}, "sites": [["Sr", "2a", 0.236, 0.0077, 0.0002], ["Sr", "2a", 0.2441, 1, 0.4992], ["Sr", "2a", 0.2599, 0.9344, 0.7549], ["La", "2a", 0.2578, 0.9287, 0.2428], ["Mn", "2a", 0.2477, 0.4647, 0.3744], ["Mn", "2a", 0.254, 0.4716, 0.8772], ["W", "2a", 0.2458, 0.4702, 0.124], ["W", "2a", 0.2494, 0.4671, 0.6243], ["O", "2a", -0.013, 0.264, 0.6065], ["O", "2a", 0.0322, 0.7669, 0.8899], ["O", "2a", 0.0464, 0.7537, 0.1088], ["O", "2a", 0.0547, 0.7335, 0.6039], ["O", "2a", 0.1694, 0.4844, 0.7407], ["O", "2a", 0.178, 0.4912, 0.2452], ["O", "2a", 0.3207, 0.4501, 0.5066], ["O", "2a", 0.3277, 0.4582, 0.01], ["O", "2a", 0.4439, 0.186, 0.15], ["O", "2a", 0.4548, 0.2055, 0.6457], ["O", "2a", 0.478, 0.1631, 0.3553], ["O", "2a", 0.4834, 0.1882, 0.8511]], "relaxed_in": "r²SCAN+U (U = 1.7 eV on Mn and 3 eV on W)", "starting_structure": "a calculated one from the Materials Project"}, "values": {"band_gap_eV": 0.53, "gap_type": null, "least_direct_gap_eV": null, "band_gap_with_spin_orbit_eV": null, "sizes_of_the_largest_moments_within_atomic_spheres_μB": {"Mn": 4.18, "W": 0.37}}, "ground_state": {"method": "r²SCAN+U", "program": "dft", "energy_above_hull_meV_per_atom": 18, "band_gap_eV": 0.66, "band_gap_with_spin_orbit_eV": 0.6, "magnetic_order": "antiferromagnetic"}, "notes_on_the_results": {"notes": ["HSE06 can hold up moments and open a false gap in a compound of a 4d or 5d metal that is really a metal, as many ruthenates and molybdates are.", "HSE06 with spin–orbit coupling isn't set up here for magnets. The change that the coupling makes in r²SCAN+U would leave a gap of 0.47 eV, but what it does to this partly filled shell there needn't hold in HSE06.", "The remaining notes are on the crystal's structure and ground state.", "Another structure of this formula, one from the Materials Project in space group P1, lies 6 meV per atom below the crystal.", "The lowest calculated mixture of competing phases rests on the fitted energy of W, with which that metal's compounds are usually off by 0.1 eV for each of its atoms, and seldom by over 0.3. Alloys and other metal-rich compounds of W are left out in r²SCAN+U, and one of them might lower the mixture."]}, "run_times": {"this_property": ["HSE06 single point with band energies, 2 runs (40 atoms, 18 k-points, spin-polarised): 2.2 min (bands at 7 k-points) and 2.4 min (bands at 8 k-points) on 32 vCPUs (AMD EPYC).", "PBEsol+U single point, 2 runs (40 atoms, 9 k-points, spin-polarised): 41 s to 2.5 min each on 4 vCPUs.", "PBEsol+U search for the lowest filling of the orbitals (40 atoms, 9 k-points, spin-polarised, light settings): 7.1 min on 4 vCPUs (AMD EPYC).", "Together these used 3.1 vCPU-hours."]}}